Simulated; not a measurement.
{"formula": "Mn2PdAu", "space_group": "Pmmm", "property": "plasma frequency and Fermi velocity", "method": {"name": "r²SCAN", "program": "The DFT code and BoltzTraP2 26.3.1", "known_error": "In our tests on 28 metals, its plasma frequencies missed the measured ones by 13% in the median and were mostly too high, most of all in the magnets Fe and FeSn, at 1.7 and 2.6 times the measured."}, "notes": ["BoltzTraP2 interpolated the bands from 272 irreducible k-points. The sums over the Fermi surface are at 300 K, without spin–orbit coupling. The plasma frequency is Drude's, unscreened. All electrons are taken to have one mean free path λ, which isn't calculated. Correlations that make electrons heavier are left out.", "These are the figures of the magnetic order that is given, and can change much with that order.", "The remaining notes are on the crystal's structure and ground state.", "r²SCAN can give a metal moments that are too large, or that the real one lacks, and can choose the wrong order.", "r²SCAN's large moments on Mn made several metals' volumes over 5% too large in our tests."], "values": {"plasma_frequency_eV": 5.16, "rms_fermi_velocity_1e5_m_per_s": 7.03, "resistivity_times_mean_free_path_1e-16_ohm_m2": 13.8, "lowest_plasma_frequency_eV": 4.15, "highest_plasma_frequency_eV": 5.61, "resistivity_times_mean_free_path_along_best_axis_1e-16_ohm_m2": 11.7, "resistivity_times_mean_free_path_along_worst_axis_1e-16_ohm_m2": 19.5}, "structure": {"cell": {"a": 2.92, "b": 3.339, "c": 6.438}, "sites": [["Mn", "2q", 0, 0, 0.2385], ["Pd", "1f", 0.5, 0.5, 0], ["Au", "1h", 0.5, 0.5, 0.5]], "relaxed_in": "r²SCAN", "starting_structure": "a calculated one from the Alexandria database"}, "ground_state": {"method": "r²SCAN", "program": "dft", "energy_above_hull_meV_per_atom": 29, "magnetic_order": "antiferromagnetic"}, "notes_on_the_results": {"notes": ["The plasma frequency is 5.61 eV along b, 5.59 along c and 4.15 along a, with a root mean square of 5.16. On their own k-mesh, these sums have 0.32 states per eV and atom at the Fermi level.", "The resistivity times λ is 11.7 × 10⁻¹⁶ Ω m² along b, 12.5 along c and 19.5 along a, with a harmonic mean of 13.8.", "The remaining notes are on the crystal's structure and ground state.", "The crystal's relaxation began in space group P4/mmm with 4 atoms in the primitive cell, and didn't keep that symmetry."]}, "run_times": {"this_property": ["r²SCAN single point with band energies, 3 runs (8 atoms, 720 k-points, spin-polarised): from 13 s (bands at 272 k-points) to 27 s (bands at 320 k-points) on 16 vCPUs, summing to 58 s.", "BoltzTraP2, band interpolation and Boltzmann transport, 2 runs (8 atoms, 8 bands): 16 s (112 irreducible k-points) and 16 s (272 irreducible k-points) on 4 vCPUs (Intel Xeon).", "Together these used 18 vCPU-minutes."]}}